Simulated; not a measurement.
{"title": "HCl splitting its H–Cl bond, from starts over GaCl and O, on bare amorphous InGaZnO₄ (after 1 HCl)", "sort": "a cation's further halogenation", "process": "chemical etching, by neutral molecules or atoms in a vacuum, with no ions, light or solvent", "equation": "*GaCl + *O + HCl(g) → *GaCl–Cl + *O–H", "notation": "A star marks an atom that is bound to the rest of the solid, a dot a dangling bond, and (g) one molecule or atom in the gas. A cation is written with every halogen that touches it, shared ones included, and without its other anions, so that isn't its valence.", "surface": "bare amorphous InGaZnO₄. The surface had already been through *Ga + *O + HCl(g) → *Ga–Cl + *O–H. Each earlier step gave the lowest such product that a search found, whatever its barrier.", "molecules": ["HCl, hydrogen chloride"], "series": [{"series": "A molecule parts over two of the surface's atoms (the etchant: HCl; the proton's relay: none; the earlier steps: 1 × HCl on one cation; the atoms to which its halves are drawn: a cation and O)", "what_changes": "the surface and its site", "here": "bare amorphous InGaZnO₄; Ga and O"}, {"series": "A molecule parts over two of the surface's atoms (the etchant: HCl; the proton's relay: none; the surface: bare amorphous InGaZnO₄; the atoms to which its halves are drawn: Ga and O; the earlier steps' gas: HCl)", "what_changes": "the number of earlier steps on that atom", "here": "1"}, {"series": "A molecule parts over two of the surface's atoms (the etchant: HX; the proton's relay: none; the surface: bare amorphous InGaZnO₄; the earlier steps: 1 × HX on one Ga; the atoms to which its halves are drawn: Ga and O)", "what_changes": "the halogen X", "here": "Cl"}], "method": {"slab": "The slab was cut from a glass that the learned potential PET-MAD-S 1.6 quenched from the melt, and that r²SCAN+rVV10 relaxed to zero stress. Its lower part is held, and carries three split water molecules. That potential placed the water, and annealed the slab, and r²SCAN+rVV10 then chose among several forms. For this record DFT relaxed all but the 49 held atoms of the slab's 95 (Ga₁₂In₁₂Zn₁₂H₇O₅₁Cl), in a periodic cell of 10.83 by 10.76 Å at 88° (1.16 nm²) that is 27.5 Å high. The cell's sides and the held atoms' places were set beforehand, with our DFT code, another plane-wave PAW code.", "dft": "Plane-wave PAW DFT in VASP 6.6.1, with a cutoff of 500 eV, the Γ point alone, Gaussian smearing of 0.01 eV and a dipole correction. Each gas is one molecule in a box, at the same cutoff. The PAW datasets are VASP's Cl_h, Ga_d, H_GW, In_d, O_GW_new and Zn_GW, whose projectors are applied in real space on slabs. Structures were converged on r²SCAN+rVV10's own forces, to 0.03 eV/Å unless a doubt says otherwise, by our optimiser, in which a learned potential only chooses the next point. Each energy is then a single point from a fresh start, with its total moment held at a whole number. Where a closed shell on a slab had orbitals that polarise easily, or a narrow gap, a start with opposed moments was tried too, and a triplet if that won, if the gap was narrow or, in r²SCAN+rVV10, if one atom had filled and empty levels close together. A molecule with a small gap was tried at other total moments. Other methods began from r²SCAN+rVV10's moments, and on a slab kept an open shell's total. The lowest state is given, and that search can miss a lower one. The values in HSE06-D3(BJ), rev-vdW-DF2 and RPBE are such single points on r²SCAN+rVV10's structures, and not those methods' own minima or saddles. RPBE has no dispersion term, so can put a state that dispersion binds, as it does a large adsorbed molecule, far too high. Short launches in RPBE start each run, seed its spins, and print the charges of r²SCAN+rVV10's orbitals, which they then hold still. Their energies and forces, of which VASP can warn, aren't used. HSE06's exact exchange is on VASP's coarser grid (PRECFOCK = Fast), which by an estimate puts about 1% of such cases off by 0.02 to 0.05 eV, or over 10% of a small value.", "search": "Paths were searched with the potential PET-MAD (PET-MAD-S 1.6, learned from r²SCAN without spin), with D3(BJ) added. From 3 choices of reacting atoms it relaxed 132 poses with the bonds half made, tried to climb from 21 of them to saddles, and drove the bonds from 26 other starts, and found 11 paths, repeats included. 4 of the lowest paths were then tried in DFT. The record gives one that runs downhill from the gas if there is one, and otherwise the lowest, preferring those without side reactions. Each saddle has a negative curvature in DFT, and was followed down on both sides. A lower path, or another reaction altogether, may exist. Any barrier between the gas and the path's start wasn't searched for in DFT. Beside those counts, a second search from 28 new starts, with another learned potential, offered DFT no further path.", "zero_point_terms": "They are harmonic, from the vibrations of 9 atoms at and around the reacting bonds, with all the others held. DFT's are from central differences of 0.03 Å, which soften the turning of an X–H, so that a free H₂'s or HF's reads up to about 200i cm⁻¹. "}, "known_errors": ["This sort of step hasn't been checked against measurements. Where 17 saddles from the same search were set against experiments, mostly for small molecules on silicon and metals, r²SCAN+rVV10's energy from the gas was off by 0.38 eV on average (70% of their mean size), and too low in 16. These checks, and any counts of repeated searches, are from calculations in our DFT code, another code. The quickest 26 of 28 steps that were searched afresh in both codes had the same sort of outcome, though in one a search found only a part of the path. Their r²SCAN+rVV10 barriers and other energies differed by a mean 0.018 eV (under 2%), and by at most 0.05 eV but for two reaction energies (0.13 and 0.28 eV), whose searches probably found different products. The other 2 weren't compared.", "In a random 44 steps with a whole barrier, a harder search from another seed moved that by a mean 0.04 eV (3%), and lowered no highest saddle by over 0.05 eV, but in two it found only a barrier 0.3 or 0.5 eV (5 or 48%) higher. Of eight with a partial or stray path, it lowered one by 1.05 eV (75% of those barriers' mean). Of 11 with no barrier, it gave a saddle in one. ", "Energies are electronic ones, extrapolated to no smearing, with no zero-point, thermal or entropy terms and no spin–orbit coupling. They hold for this slab and coverage, and the slab's size wasn't varied for this case.", "A surface that earlier steps prepared may not be in its lowest form. "], "doubts": ["This is one patch of 1.2 nm² of one glass, whose sites differ from each other and from other patches'.", "Some of these results are doubtful; see the notes after them."], "reacting_bonds": {"mechanism_searched": "The molecule's Cl goes to Ga. Its H is drawn towards O, but may end elsewhere.", "site_and_mechanism": "over two bonded atoms", "bonds_to_form": ["Ga83–Cl96"], "bonds_to_break": ["Cl96–H97"], "pairs_that_the_search_drew_together": ["O71–H97"], "bonds_free_to_break_or_stay": ["Ga83–O71"]}, "outcome": "The path reached no stable product. The atoms had to be dragged into the product's bonding, and fell out of it when they were let go. Any saddle among the states only leads to an intermediate on the way. But a separate search did find a product that holds, to which no path is given.", "values": [{"quantity": "barrier", "definition": "The path reached no stable product, so the barrier is unknown.", "eV": null}, {"quantity": "adsorption energy", "definition": "The energy of the path's start less that of the reactants apart. It's negative where the gas binds, before it reacts. Only places near the reacting sites were searched.", "eV": {"r²SCAN+rVV10": -0.8, "HSE06-D3(BJ)": -0.76, "rev-vdW-DF2": -0.68, "RPBE": -0.25}, "agreement": "The slab's 3 methods with dispersion agree on the sign, and span 0.12 eV, or 15% of r²SCAN+rVV10's value. RPBE, without dispersion, has the same sign as r²SCAN+rVV10.", "zero_point_term_to_add_eV": {"r²SCAN+rVV10": 0.04}}, {"quantity": "reaction energy to the lowest product found", "definition": "The same equation's energy, to the lowest product of a separate search over sites and conformers, which a learned potential proposed and DFT relaxed. No path to that product was calculated. Its route or site: over two bonded atoms. In it O71 is bonded to H97, Zn62 and In59; Ga83 is bonded to O78, O67, O66, Cl96 and Cl94; Cl96 is bonded to Ga83; H97 is bonded to O71. The lowest product also has Zn60–Cl94 and O66–Ga83 formed, and O49–Zn60 parted, which its energy includes.", "eV": {"r²SCAN+rVV10": -1.08, "HSE06-D3(BJ)": -1.04, "rev-vdW-DF2": -0.9, "RPBE": -0.27}, "agreement": "The slab's 3 methods with dispersion agree on the sign, and span 0.18 eV, or 17% of r²SCAN+rVV10's value. RPBE, without dispersion, has the same sign as r²SCAN+rVV10."}], "notes": ["No rate is given, since the barrier or the vibrations that were calculated don't support one."], "states": {"about": "All of these are r²SCAN+rVV10's, unless a key names another method. An atom's number is its place in the cell, and a bonded neighbour is any atom within about 1.3 times the sum of the covalent radii, which at a saddle can be a mere contact. Energies count from the surface before the step, with any arriving gas far away. An imaginary wavenumber is from DFT's curvature along a direction that the optimiser's model gave, so its size is roughly a lower limit. Stiff vibrations are the harmonic ones above 1300 cm⁻¹, of the atoms around the reacting bonds alone. A slab's gap and edges are those of the whole thin slab at its k-points, surface states and underside included, so they aren't the material's own. Where a molecule has no bound empty level, its LUMO is a state of its box. The dipole is the whole cell's, and is positive where its positive end is on top. Bader's charges are from VASP's smooth valence density, in basins that critic2 found, and in tests lay up to 0.23 e from those of our DFT code (about 6% of Si's, and 10% of H's). ", "in_order": [{"state": "the surface before the step", "is": "a minimum", "lengths_Å": {"Ga83–O71": 1.82}, "bonded_neighbours_Å": {"O71": "Ga83 1.82, Zn62 1.88, In59 2.11", "Ga83": "O71 1.82, O78 1.85, O67 1.87, Cl94 2.14"}, "bader_charges_e": {"O71": -1.26, "Ga83": 1.8}, "gap_eV": {"r²SCAN+rVV10": 1.82, "HSE06-D3(BJ)": 2.87}, "band_edges_from_the_vacuum_eV": {"r²SCAN+rVV10": {"highest_filled": -7.44, "lowest_empty": -5.62}, "HSE06-D3(BJ)": {"highest_filled": -8.23, "lowest_empty": -5.36}}, "dipole_e_Å": -1.43}, {"state": "the arriving gas", "is": "a molecule of HCl", "lengths_Å": {"Cl96–H97": 1.28}, "stiff_vibrations_per_cm": [2979], "bonded_neighbours_Å": {"Cl96": "H97 1.28", "H97": "Cl96 1.28"}, "bader_charges_e": {"Cl96": -0.3, "H97": 0.3}, "homo_lumo_gap_eV": {"r²SCAN+rVV10": 7.79, "HSE06-D3(BJ)": 8.3}}, {"state": "the path's start", "is": "a minimum", "energy_eV": -0.8, "lengths_Å": {"Ga83–Cl96": 3.67, "Cl96–H97": 1.33, "O71–H97": 3.07, "Ga83–O71": 1.81}, "stiff_vibrations_per_cm": [2275], "bonded_neighbours_Å": {"O71": "Ga83 1.81, Zn62 1.92, In59 2.09", "Ga83": "O71 1.81, O78 1.84, O67 1.86, Cl94 2.18", "Cl96": "H97 1.33, Zn62 2.44", "H97": "Cl96 1.33"}, "bader_charges_e": {"O71": -1.27, "Ga83": 1.8, "Cl96": -0.36, "H97": 0.4, "sum over the atoms from the gas": 0.03}, "gap_eV": {"r²SCAN+rVV10": 1.86, "HSE06-D3(BJ)": 2.91}, "dipole_e_Å": -1.21, "other_bonds_since_the_reactants": "Zn62–Cl96 formed"}, {"state": "the saddle", "is": "a saddle", "energy_eV": -0.52, "lengths_Å": {"Ga83–Cl96": 3.51, "Cl96–H97": 1.38, "O71–H97": 1.61, "Ga83–O71": 1.84}, "angles_deg": {"H97–Cl96–Ga83": 38, "O71–Ga83–Cl96": 53}, "imaginary_wavenumber_per_cm": 226, "stiff_vibrations_per_cm": [1843], "bonded_neighbours_Å": {"O71": "Ga83 1.84, Zn62 2.02, In59 2.15", "Ga83": "O71 1.84, O78 1.85, O67 1.87, Cl94 2.15", "Cl96": "H97 1.38, Zn62 2.43", "H97": "Cl96 1.38"}, "bader_charges_e": {"O71": -1.26, "Ga83": 1.79, "Cl96": -0.42, "H97": 0.43, "sum over the atoms from the gas": 0.02}, "gap_eV": {"r²SCAN+rVV10": 1.83, "HSE06-D3(BJ)": 2.88}, "dipole_e_Å": -1.41, "other_bonds_since_the_reactants": "Zn62–Cl96 formed"}, {"state": "intermediate 1", "is": "a minimum", "energy_eV": -2.16, "lengths_Å": {"Ga83–Cl96": 4.24, "Cl96–H97": 3.87, "O71–H97": 0.98, "Ga83–O71": 2.02}, "stiff_vibrations_per_cm": [3604], "bonded_neighbours_Å": {"O71": "H97 0.98, Ga83 2.02, Zn62 2.12, In59 2.34", "Ga83": "O78 1.86, O67 1.96, O66 2.00, O71 2.02, Cl94 2.20", "Cl96": "Zn62 2.26, Zn73 2.45", "H97": "O71 0.98"}, "bader_charges_e": {"O71": -1.28, "Ga83": 1.87, "Cl96": -0.62, "H97": 0.64, "sum over the atoms from the gas": 0.02}, "gap_eV": {"r²SCAN+rVV10": 1.73, "HSE06-D3(BJ)": 2.84}, "dipole_e_Å": -1.1, "other_bonds_since_the_reactants": "Zn62–Cl96, O66–Ga83 and Zn73–Cl96 formed"}, {"state": "the path's end", "is": "no minimum, but the point to which the atoms were dragged", "energy_eV": -1.97, "lengths_Å": {"Ga83–Cl96": 2.8, "Cl96–H97": 2.98, "O71–H97": 0.98, "Ga83–O71": 2.05}, "other_bonds_since_the_reactants": "Zn62–Cl96 and O66–Ga83 formed"}]}, "structures": {"about": "Positions in Å of the reacting groups and the atoms that hold them, with the vacuum along +z. The minima and saddles are r²SCAN+rVV10's. The slab is periodic in its plane, so two bonded atoms may be printed a cell apart.", "the path's start": "In59 6.78 12.03 13.59; Zn62 9.41 10.87 15.66; O67 7.96 7.81 15.02; O71 7.61 10.71 14.99; O78 5.69 8.56 14.06; Ga83 6.76 9.18 15.42; Cl94 5.91 9.34 17.43; Cl96 9.19 10.17 17.98; H97 7.90 9.83 17.92", "the saddle": "In59 6.72 12.00 13.63; Zn62 9.39 10.83 15.61; O67 7.91 7.84 15.03; O71 7.41 10.76 15.26; O78 5.67 8.60 13.99; Ga83 6.62 9.11 15.48; Cl94 5.40 8.99 17.25; Cl96 8.47 10.91 17.86; H97 7.59 11.08 16.82"}, "notes_on_the_results": {"doubts": ["One of the potential's lowest adsorbed complexes reacted as DFT relaxed it, by this step or another, so there may be a way with no barrier."]}, "run_times": ["search for the lowest product with the learned potential PET-MAD and D3(BJ), 2 runs (95 to 97 atoms): 365 to 565 s each on 16 vCPUs (AMD EPYC).", "r²SCAN+rVV10 relaxation in VASP, with the learned potential PET-MAD choosing the steps, 11 runs (93 to 97 atoms): 811 to 3,779 s each on 32 vCPUs (AMD EPYC, Intel Xeon).", "r²SCAN+rVV10 single point in VASP, after a rough start in RPBE, 14 runs (93 to 97 atoms): 494 to 2,605 s each on 32 vCPUs (AMD EPYC, Intel Xeon).", "r²SCAN+rVV10 relaxation of a molecule in VASP, with the learned potential PET-MAD choosing the steps (2 atoms): 57 s on 8 vCPUs (AMD EPYC).", "r²SCAN+rVV10 single point of a molecule in VASP, after a rough start in RPBE (2 atoms): 91 s on 8 vCPUs (AMD EPYC).", "relaxations with the learned potential PET-MAD and D3(BJ) (95 atoms): 217 s on 8 vCPUs (AMD EPYC).", "search for the step's paths with the learned potential PET-MAD and D3(BJ) (97 atoms): 4,909 s on 16 vCPUs (AMD EPYC).", "starts for a second search with the learned potential PET-MAD and D3(BJ) (97 atoms): 281 s on 8 vCPUs (AMD EPYC).", "searches for saddles and their ends with a learned potential, and not DFT (97 atoms): 142 s on one shared H100.", "r²SCAN+rVV10 search for saddles and their ends in VASP, with the learned potential PET-MAD choosing the steps (97 atoms): 30,731 s on 32 vCPUs (AMD EPYC).", "rev-vdW-DF2 single point in VASP, after a rough start in RPBE, 5 runs (95 to 97 atoms): 1,474 to 3,214 s each on 16 vCPUs (AMD EPYC, Intel Xeon).", "RPBE single point in VASP, after a rough start in RPBE, 5 runs (95 to 97 atoms): 808 to 997 s each on 16 vCPUs (AMD EPYC, Intel Xeon).", "HSE06-D3(BJ) single point in VASP, after a rough start in RPBE, 5 runs (95 to 97 atoms): 874 to 1,437 s each on 32 vCPUs (AMD EPYC, Intel Xeon).", "rev-vdW-DF2 single point of a molecule in VASP, after a rough start in RPBE (2 atoms): 48 s on 8 vCPUs (AMD EPYC).", "RPBE single point of a molecule in VASP, after a rough start in RPBE (2 atoms): 26 s on 8 vCPUs (AMD EPYC).", "HSE06-D3(BJ) single point of a molecule in VASP, after a rough start in RPBE (2 atoms): 37 s on 8 vCPUs (AMD EPYC).", "r²SCAN+rVV10 force constants by finite differences in VASP (2 atoms): 359 s on 8 vCPUs (AMD EPYC).", "r²SCAN+rVV10 force constants by finite differences in VASP, 4 runs (95 to 97 atoms): 6,306 to 8,744 s each on 32 vCPUs (AMD EPYC)."]}